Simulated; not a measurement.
{"series": "Guests in place of Co at 0.1 and 4.3 Å in CoSi(100)", "what_changes": "the guest", "about": "These values are gathered from the members' own records, and the series may have further members that aren't given here. A pair of members is compared in the methods that have both. The methods disagree on it if two put it in opposite orders, each by more than any stated margin, and it's otherwise too close to tell if one is within that margin. Signs are counted likewise. A percentage is null where the mean size is within the margin. Agreement between methods doesn't show that they're right.", "quantities": [{"quantity": "the formation energy at the inner site, in eV", "methods_and_checks": ["Plane-wave PAW DFT in VASP 6.6.1, with its usual datasets at 450 eV. rev-vdW-DF2 made the structures, from the proposals of the learned potential PET-MAD. RPBE, BEEF-vdW and r²SCAN+rVV10 are single points on those, with all lengths scaled to each one's own lattice. The face is an ideal one, in a small cell with no other defect, and energies are electronic unless they say otherwise. The outer site is that element's outermost, and the inner one the deepest that was calculated on the same sublattice, each with its depth under the face's outermost atoms. B, C, N, O, P, S, the halogens, Ga, As, In and Sb are counted from their hydrides less H2, H from H2, Mn from its free atom, and the rest from their solids. Our check against measurements, mostly quoted ones, had only lone atoms in pure metals, with no halogen and only two on a lattice site. It added the interstitials' zero-point energies. For the deepest H's energy against the enthalpy of solution in the bulk, in 14 cases (H), rev-vdW-DF2 was off by a mean 0.11 eV (24% of their mean size), and by 21% in the changes between them, which met our mark. The first figure is 42% in RPBE, 52% in BEEF-vdW and 23% in r²SCAN+rVV10. For the face's state against the deepest, beside the enthalpy of segregation, in 15 cases (C, S, Si and H), rev-vdW-DF2 was off by a mean 0.29 eV (23% of their mean size), and by 56% in the changes between them, which missed our mark. The first figure is 25% in RPBE, 25% in BEEF-vdW and 30% in r²SCAN+rVV10. Those on a lattice site were off by 0.70 eV (50%) and 0.75 eV (79%), against measurements that we had marked beforehand as weak."], "members": [{"member": "H", "note": "At 0.1 Å the guest lies 2.4 Å off the site, at the side of the vacancy, whose own cost these energies include. At 4.3 Å the guest lies 1.4 Å off the site, at the side of the vacancy, whose own cost these energies include. The clean slab may be a magnet, as its test with spin gave no usable energy.", "rev-vdW-DF2": 1.82, "RPBE": 1.91, "BEEF-vdW": 2.14, "r²SCAN+rVV10": 1.75}, {"member": "B", "note": "At 4.3 Å the guest lies 1.0 Å off the site, beside or over the vacancy, rather than in it. The clean slab may be a magnet, as its test with spin gave no usable energy.", "rev-vdW-DF2": 2.24, "RPBE": 2.44, "BEEF-vdW": 2.52, "r²SCAN+rVV10": 2.41}, {"member": "C", "note": "At 0.1 Å the guest lies 2.0 Å off the site, beside or over the vacancy, rather than in it. At 4.3 Å the guest lies 1.2 Å off the site, beside or over the vacancy, rather than in it. The clean slab may be a magnet, as its test with spin gave no usable energy. The state at 3.0 Å isn't the lowest that was found. A structure with the guest over 2.4 Å from the site lies 0.41 eV lower, in rev-vdW-DF2 on the structures' mesh, and such structures weren't sought for themselves. The state at 4.3 Å may be a magnet, as its test with spin gave no usable energy.", "rev-vdW-DF2": 5.44, "RPBE": 5.83, "BEEF-vdW": 5.69, "r²SCAN+rVV10": 5.8}, {"member": "N", "note": "At 0.1 Å the guest lies 2.3 Å off the site, beside or over the vacancy, rather than in it. At 4.3 Å the guest lies 1.1 Å off the site, beside or over the vacancy, rather than in it. The clean slab may be a magnet, as its test with spin gave no usable energy. The state at 0.9 Å isn't the lowest that was found. A structure with the guest over 2.4 Å from the site lies 1.22 eV lower, in rev-vdW-DF2 on the structures' mesh, and such structures weren't sought for themselves.", "rev-vdW-DF2": 3.86, "RPBE": 4.34, "BEEF-vdW": 4.16, "r²SCAN+rVV10": 4.1}, {"member": "O", "note": "At 0.1 Å the guest lies 1.8 Å off the site, beside or over the vacancy, rather than in it. At 4.3 Å the guest lies 1.1 Å off the site, beside or over the vacancy, rather than in it. The clean slab may be a magnet, as its test with spin gave no usable energy. The state at 3.0 Å may be a magnet, as its test with spin gave no usable energy.", "rev-vdW-DF2": 2.92, "RPBE": 3.43, "BEEF-vdW": 3.25, "r²SCAN+rVV10": 3.0}, {"member": "F", "note": "At 0.1 Å the guest lies 1.8 Å off the site, beside or over the vacancy, rather than in it. The clean slab may be a magnet, as its test with spin gave no usable energy. The state at 0.1 Å isn't the lowest that was found. A structure with the guest over 2.4 Å from the site lies 0.62 eV lower, in rev-vdW-DF2 on the structures' mesh, and such structures weren't sought for themselves.", "rev-vdW-DF2": 3.71, "RPBE": 4.15, "BEEF-vdW": 3.98, "r²SCAN+rVV10": 3.86}, {"member": "Mg", "note": "At 0.1 Å the guest lies 0.8 Å off the site, beside or over the vacancy, rather than in it. The clean slab may be a magnet, as its test with spin gave no usable energy.", "rev-vdW-DF2": 2.23, "RPBE": 2.24, "BEEF-vdW": 2.28, "r²SCAN+rVV10": 2.31}, {"member": "Al", "note": "The clean slab may be a magnet, as its test with spin gave no usable energy.", "rev-vdW-DF2": 1.65, "RPBE": 1.57, "BEEF-vdW": 1.6, "r²SCAN+rVV10": 1.59}, {"member": "Si", "note": "The clean slab may be a magnet, as its test with spin gave no usable energy. The state at 0.1 Å may be a magnet, as its test with spin gave no usable energy. The state at 3.0 Å isn't the lowest that was found. A structure with one of the film's atoms moved by over 1.5 Å lies 0.88 eV lower, in rev-vdW-DF2 on the structures' mesh, and such structures weren't sought for themselves.", "rev-vdW-DF2": 2.6, "RPBE": 2.48, "BEEF-vdW": 2.54, "r²SCAN+rVV10": 2.59}, {"member": "S", "note": "At 0.1 Å the guest lies 1.9 Å off the site, beside or over the vacancy, rather than in it. At 4.3 Å the guest lies 1.0 Å off the site, beside or over the vacancy, rather than in it. The clean slab may be a magnet, as its test with spin gave no usable energy. The state at 0.1 Å isn't the lowest that was found. A structure with the guest over 2.4 Å from the site lies 0.59 eV lower, in rev-vdW-DF2 on the structures' mesh, and such structures weren't sought for themselves. The state at 0.9 Å isn't the lowest that was found. A structure with the guest over 2.4 Å from the site lies 0.10 eV lower, in rev-vdW-DF2 on the structures' mesh, and such structures weren't sought for themselves.", "rev-vdW-DF2": 4.09, "RPBE": 4.78, "BEEF-vdW": 4.6, "r²SCAN+rVV10": 4.74}, {"member": "Cl", "note": "The clean slab may be a magnet, as its test with spin gave no usable energy. The state at 4.3 Å isn't the lowest that was found. A structure with one of the film's atoms moved by over 1.5 Å lies 0.83 eV lower, in rev-vdW-DF2 on the structures' mesh, and such structures weren't sought for themselves.", "rev-vdW-DF2": 6.35, "RPBE": 6.95, "BEEF-vdW": 6.77, "r²SCAN+rVV10": 7.04}, {"member": "Sc", "note": "At 0.1 Å the guest lies 0.8 Å off the site, beside or over the vacancy, rather than in it. The clean slab may be a magnet, as its test with spin gave no usable energy.", "rev-vdW-DF2": 2.01, "RPBE": 2.1, "BEEF-vdW": 2.07, "r²SCAN+rVV10": 2.32}, {"member": "Ti", "note": "The clean slab may be a magnet, as its test with spin gave no usable energy.", "rev-vdW-DF2": 1.4, "RPBE": 1.39, "BEEF-vdW": 1.42, "r²SCAN+rVV10": 1.53}, {"member": "Ni", "note": "The clean slab may be a magnet, as its test with spin gave no usable energy.", "rev-vdW-DF2": 0.07, "RPBE": 0.06, "BEEF-vdW": 0.07, "r²SCAN+rVV10": -0.1}, {"member": "Cu", "note": "The clean slab may be a magnet, as its test with spin gave no usable energy.", "rev-vdW-DF2": 1.25, "RPBE": 1.22, "BEEF-vdW": 1.28, "r²SCAN+rVV10": 1.12}, {"member": "Zn", "note": "The clean slab may be a magnet, as its test with spin gave no usable energy.", "rev-vdW-DF2": 2.05, "RPBE": 2.03, "BEEF-vdW": 2.09, "r²SCAN+rVV10": 1.96}, {"member": "Ga", "note": "The clean slab may be a magnet, as its test with spin gave no usable energy. The state at 3.0 Å isn't the lowest that was found. A structure with one of the film's atoms moved by over 1.5 Å lies 0.32 eV lower, in rev-vdW-DF2 on the structures' mesh, and such structures weren't sought for themselves.", "rev-vdW-DF2": 1.03, "RPBE": 1.32, "BEEF-vdW": 1.19, "r²SCAN+rVV10": 0.93}, {"member": "Ge", "note": "The clean slab may be a magnet, as its test with spin gave no usable energy. The state at 3.0 Å isn't the lowest that was found. A structure with one of the film's atoms moved by over 1.5 Å lies 1.00 eV lower, in rev-vdW-DF2 on the structures' mesh, and such structures weren't sought for themselves.", "rev-vdW-DF2": 3.54, "RPBE": 3.47, "BEEF-vdW": 3.55, "r²SCAN+rVV10": 3.64}, {"member": "As", "note": "The clean slab may be a magnet, as its test with spin gave no usable energy. The state at 0.1 Å isn't the lowest that was found. A structure with the guest over 2.4 Å from the site lies 0.49 eV lower, in rev-vdW-DF2 on the structures' mesh, and such structures weren't sought for themselves. The state at 3.0 Å isn't the lowest that was found. A structure with one of the film's atoms moved by over 1.5 Å lies 1.83 eV lower, in rev-vdW-DF2 on the structures' mesh, and such structures weren't sought for themselves.", "rev-vdW-DF2": 3.6, "RPBE": 3.96, "BEEF-vdW": 3.71, "r²SCAN+rVV10": 4.14}, {"member": "Zr", "note": "The clean slab may be a magnet, as its test with spin gave no usable energy. The state at 0.9 Å may be a magnet, as its test with spin gave no usable energy. The state at 0.9 Å has one of the film's atoms 1.2 Å off its site, so its energy includes that rearrangement.", "rev-vdW-DF2": 2.88, "RPBE": 2.8, "BEEF-vdW": 2.89, "r²SCAN+rVV10": 3.25}, {"member": "Nb", "note": "The clean slab may be a magnet, as its test with spin gave no usable energy.", "rev-vdW-DF2": 2.48, "RPBE": 2.33, "BEEF-vdW": 2.42, "r²SCAN+rVV10": 2.7}, {"member": "Mo", "note": "The clean slab may be a magnet, as its test with spin gave no usable energy.", "rev-vdW-DF2": 1.9, "RPBE": 1.75, "BEEF-vdW": 1.81, "r²SCAN+rVV10": 1.97}, {"member": "Ru", "note": "The clean slab may be a magnet, as its test with spin gave no usable energy."}, {"member": "Rh", "note": "The clean slab may be a magnet, as its test with spin gave no usable energy.", "rev-vdW-DF2": -0.04, "BEEF-vdW": -0.05, "r²SCAN+rVV10": -0.2}, {"member": "Pd", "note": "The clean slab may be a magnet, as its test with spin gave no usable energy.", "r²SCAN+rVV10": 0.7}, {"member": "Ag", "note": "The clean slab may be a magnet, as its test with spin gave no usable energy.", "rev-vdW-DF2": 2.85, "RPBE": 2.9, "BEEF-vdW": 3.08, "r²SCAN+rVV10": 3.02}, {"member": "In", "note": "At 0.1 Å the guest lies 1.4 Å off the site, beside or over the vacancy, rather than in it. The clean slab may be a magnet, as its test with spin gave no usable energy. The state at 3.0 Å isn't the lowest that was found. A structure with one of the film's atoms moved by over 1.5 Å lies 1.29 eV lower, in rev-vdW-DF2 on the structures' mesh, and such structures weren't sought for themselves.", "rev-vdW-DF2": 2.18, "RPBE": 2.58, "BEEF-vdW": 2.38, "r²SCAN+rVV10": 2.37}, {"member": "Sn", "note": "At 0.1 Å the guest lies 1.2 Å off the site, beside or over the vacancy, rather than in it. The clean slab may be a magnet, as its test with spin gave no usable energy. The state at 0.1 Å isn't the lowest that was found. A structure with the guest over 2.4 Å from the site lies 0.07 eV lower, in rev-vdW-DF2 on the structures' mesh, and such structures weren't sought for themselves. The state at 3.0 Å isn't the lowest that was found. A structure with one of the film's atoms moved by over 1.5 Å lies 1.97 eV lower, in rev-vdW-DF2 on the structures' mesh, and such structures weren't sought for themselves.", "rev-vdW-DF2": 4.74, "RPBE": 4.73, "BEEF-vdW": 4.8, "r²SCAN+rVV10": 4.99}, {"member": "Sb", "note": "At 0.1 Å the guest lies 1.1 Å off the site, beside or over the vacancy, rather than in it. The clean slab may be a magnet, as its test with spin gave no usable energy. The state at 0.1 Å isn't the lowest that was found. A structure with the guest over 2.4 Å from the site lies 0.41 eV lower, in rev-vdW-DF2 on the structures' mesh, and such structures weren't sought for themselves. The state at 3.0 Å may be a magnet, as its test with spin gave no usable energy. The state at 3.0 Å isn't the lowest that was found. A structure with one of the film's atoms moved by over 1.5 Å lies 2.82 eV lower, in rev-vdW-DF2 on the structures' mesh, and such structures weren't sought for themselves. The state at 4.3 Å isn't the lowest that was found. A structure with one of the film's atoms moved by over 1.5 Å lies 2.07 eV lower, in rev-vdW-DF2 on the structures' mesh, and such structures weren't sought for themselves.", "rev-vdW-DF2": 4.02, "RPBE": 4.48, "BEEF-vdW": 4.27, "r²SCAN+rVV10": 4.54}, {"member": "Hf", "note": "The clean slab may be a magnet, as its test with spin gave no usable energy.", "rev-vdW-DF2": 2.6, "RPBE": 2.55, "BEEF-vdW": 2.62, "r²SCAN+rVV10": 2.84}, {"member": "Ta", "note": "The clean slab may be a magnet, as its test with spin gave no usable energy.", "rev-vdW-DF2": 2.62, "RPBE": 2.48, "BEEF-vdW": 2.56, "r²SCAN+rVV10": 2.82}, {"member": "W", "note": "The clean slab may be a magnet, as its test with spin gave no usable energy.", "rev-vdW-DF2": 2.44, "RPBE": 2.3, "BEEF-vdW": 2.36, "r²SCAN+rVV10": 2.55}, {"member": "Ir", "note": "The clean slab may be a magnet, as its test with spin gave no usable energy."}, {"member": "Pt", "note": "The clean slab may be a magnet, as its test with spin gave no usable energy."}]}, {"quantity": "the energy at the outer site over that at the inner, in eV", "methods_and_checks": ["Plane-wave PAW DFT in VASP 6.6.1, with its usual datasets at 450 eV. rev-vdW-DF2 made the structures, from the proposals of the learned potential PET-MAD. RPBE, BEEF-vdW and r²SCAN+rVV10 are single points on those, with all lengths scaled to each one's own lattice. The face is an ideal one, in a small cell with no other defect, and energies are electronic unless they say otherwise. The outer site is that element's outermost, and the inner one the deepest that was calculated on the same sublattice, each with its depth under the face's outermost atoms. B, C, N, O, P, S, the halogens, Ga, As, In and Sb are counted from their hydrides less H2, H from H2, Mn from its free atom, and the rest from their solids. Our check against measurements, mostly quoted ones, had only lone atoms in pure metals, with no halogen and only two on a lattice site. It added the interstitials' zero-point energies. For the deepest H's energy against the enthalpy of solution in the bulk, in 14 cases (H), rev-vdW-DF2 was off by a mean 0.11 eV (24% of their mean size), and by 21% in the changes between them, which met our mark. The first figure is 42% in RPBE, 52% in BEEF-vdW and 23% in r²SCAN+rVV10. For the face's state against the deepest, beside the enthalpy of segregation, in 15 cases (C, S, Si and H), rev-vdW-DF2 was off by a mean 0.29 eV (23% of their mean size), and by 56% in the changes between them, which missed our mark. The first figure is 25% in RPBE, 25% in BEEF-vdW and 30% in r²SCAN+rVV10. Those on a lattice site were off by 0.70 eV (50%) and 0.75 eV (79%), against measurements that we had marked beforehand as weak."], "members": [{"member": "H", "note": "At 0.1 Å the guest lies 2.4 Å off the site, at the side of the vacancy, whose own cost these energies include. At 4.3 Å the guest lies 1.4 Å off the site, at the side of the vacancy, whose own cost these energies include. The clean slab may be a magnet, as its test with spin gave no usable energy.", "rev-vdW-DF2": -1.36, "RPBE": -1.29, "BEEF-vdW": -1.53, "r²SCAN+rVV10": -1.47}, {"member": "B", "note": "At 4.3 Å the guest lies 1.0 Å off the site, beside or over the vacancy, rather than in it. The clean slab may be a magnet, as its test with spin gave no usable energy.", "rev-vdW-DF2": -1.99, "RPBE": -1.87, "BEEF-vdW": -2.02, "r²SCAN+rVV10": -2.29}, {"member": "C", "note": "At 0.1 Å the guest lies 2.0 Å off the site, beside or over the vacancy, rather than in it. At 4.3 Å the guest lies 1.2 Å off the site, beside or over the vacancy, rather than in it. The clean slab may be a magnet, as its test with spin gave no usable energy. The state at 3.0 Å isn't the lowest that was found. A structure with the guest over 2.4 Å from the site lies 0.41 eV lower, in rev-vdW-DF2 on the structures' mesh, and such structures weren't sought for themselves. The state at 4.3 Å may be a magnet, as its test with spin gave no usable energy.", "rev-vdW-DF2": -2.07, "RPBE": -2.0, "BEEF-vdW": -2.09, "r²SCAN+rVV10": -2.24}, {"member": "N", "note": "At 0.1 Å the guest lies 2.3 Å off the site, beside or over the vacancy, rather than in it. At 4.3 Å the guest lies 1.1 Å off the site, beside or over the vacancy, rather than in it. The clean slab may be a magnet, as its test with spin gave no usable energy. The state at 0.9 Å isn't the lowest that was found. A structure with the guest over 2.4 Å from the site lies 1.22 eV lower, in rev-vdW-DF2 on the structures' mesh, and such structures weren't sought for themselves.", "rev-vdW-DF2": -2.82, "RPBE": -2.87, "BEEF-vdW": -2.95, "r²SCAN+rVV10": -3.17}, {"member": "O", "note": "At 0.1 Å the guest lies 1.8 Å off the site, beside or over the vacancy, rather than in it. At 4.3 Å the guest lies 1.1 Å off the site, beside or over the vacancy, rather than in it. The clean slab may be a magnet, as its test with spin gave no usable energy. The state at 3.0 Å may be a magnet, as its test with spin gave no usable energy.", "rev-vdW-DF2": -3.12, "RPBE": -3.2, "BEEF-vdW": -3.24, "r²SCAN+rVV10": -3.33}, {"member": "F", "note": "At 0.1 Å the guest lies 1.8 Å off the site, beside or over the vacancy, rather than in it. The clean slab may be a magnet, as its test with spin gave no usable energy. The state at 0.1 Å isn't the lowest that was found. A structure with the guest over 2.4 Å from the site lies 0.62 eV lower, in rev-vdW-DF2 on the structures' mesh, and such structures weren't sought for themselves.", "rev-vdW-DF2": -3.85, "RPBE": -3.93, "BEEF-vdW": -3.94, "r²SCAN+rVV10": -4.14}, {"member": "Mg", "note": "At 0.1 Å the guest lies 0.8 Å off the site, beside or over the vacancy, rather than in it. The clean slab may be a magnet, as its test with spin gave no usable energy.", "rev-vdW-DF2": -2.05, "RPBE": -1.85, "BEEF-vdW": -1.96, "r²SCAN+rVV10": -2.24}, {"member": "Al", "note": "The clean slab may be a magnet, as its test with spin gave no usable energy.", "rev-vdW-DF2": -1.33, "RPBE": -1.13, "BEEF-vdW": -1.2, "r²SCAN+rVV10": -1.42}, {"member": "Si", "note": "The clean slab may be a magnet, as its test with spin gave no usable energy. The state at 0.1 Å may be a magnet, as its test with spin gave no usable energy. The state at 3.0 Å isn't the lowest that was found. A structure with one of the film's atoms moved by over 1.5 Å lies 0.88 eV lower, in rev-vdW-DF2 on the structures' mesh, and such structures weren't sought for themselves.", "rev-vdW-DF2": -2.06, "RPBE": -1.9, "BEEF-vdW": -1.95, "r²SCAN+rVV10": -2.2}, {"member": "S", "note": "At 0.1 Å the guest lies 1.9 Å off the site, beside or over the vacancy, rather than in it. At 4.3 Å the guest lies 1.0 Å off the site, beside or over the vacancy, rather than in it. The clean slab may be a magnet, as its test with spin gave no usable energy. The state at 0.1 Å isn't the lowest that was found. A structure with the guest over 2.4 Å from the site lies 0.59 eV lower, in rev-vdW-DF2 on the structures' mesh, and such structures weren't sought for themselves. The state at 0.9 Å isn't the lowest that was found. A structure with the guest over 2.4 Å from the site lies 0.10 eV lower, in rev-vdW-DF2 on the structures' mesh, and such structures weren't sought for themselves.", "rev-vdW-DF2": -4.39, "RPBE": -4.49, "BEEF-vdW": -4.62, "r²SCAN+rVV10": -5.13}, {"member": "Sc", "note": "At 0.1 Å the guest lies 0.8 Å off the site, beside or over the vacancy, rather than in it. The clean slab may be a magnet, as its test with spin gave no usable energy.", "rev-vdW-DF2": -2.39, "RPBE": -2.35, "BEEF-vdW": -2.41, "r²SCAN+rVV10": -2.93}, {"member": "Ti", "note": "The clean slab may be a magnet, as its test with spin gave no usable energy.", "rev-vdW-DF2": -1.04, "RPBE": -1.01, "BEEF-vdW": -1.07, "r²SCAN+rVV10": -1.38}, {"member": "Ni", "note": "The clean slab may be a magnet, as its test with spin gave no usable energy.", "rev-vdW-DF2": -0.39, "RPBE": -0.36, "BEEF-vdW": -0.39, "r²SCAN+rVV10": -0.4}, {"member": "Cu", "note": "The clean slab may be a magnet, as its test with spin gave no usable energy.", "rev-vdW-DF2": -0.93, "RPBE": -0.89, "BEEF-vdW": -0.94, "r²SCAN+rVV10": -0.97}, {"member": "Zn", "note": "The clean slab may be a magnet, as its test with spin gave no usable energy.", "rev-vdW-DF2": -1.57, "RPBE": -1.49, "BEEF-vdW": -1.58, "r²SCAN+rVV10": -1.64}, {"member": "Ga", "note": "The clean slab may be a magnet, as its test with spin gave no usable energy. The state at 3.0 Å isn't the lowest that was found. A structure with one of the film's atoms moved by over 1.5 Å lies 0.32 eV lower, in rev-vdW-DF2 on the structures' mesh, and such structures weren't sought for themselves.", "rev-vdW-DF2": -2.2, "RPBE": -2.08, "BEEF-vdW": -2.19, "r²SCAN+rVV10": -2.22}, {"member": "Ge", "note": "The clean slab may be a magnet, as its test with spin gave no usable energy. The state at 3.0 Å isn't the lowest that was found. A structure with one of the film's atoms moved by over 1.5 Å lies 1.00 eV lower, in rev-vdW-DF2 on the structures' mesh, and such structures weren't sought for themselves.", "rev-vdW-DF2": -3.16, "RPBE": -3.01, "BEEF-vdW": -3.13, "r²SCAN+rVV10": -3.29}, {"member": "As", "note": "The clean slab may be a magnet, as its test with spin gave no usable energy. The state at 0.1 Å isn't the lowest that was found. A structure with the guest over 2.4 Å from the site lies 0.49 eV lower, in rev-vdW-DF2 on the structures' mesh, and such structures weren't sought for themselves. The state at 3.0 Å isn't the lowest that was found. A structure with one of the film's atoms moved by over 1.5 Å lies 1.83 eV lower, in rev-vdW-DF2 on the structures' mesh, and such structures weren't sought for themselves.", "rev-vdW-DF2": -4.06, "RPBE": -3.91, "BEEF-vdW": -4.0, "r²SCAN+rVV10": -4.52}, {"member": "Zr", "note": "The clean slab may be a magnet, as its test with spin gave no usable energy. The state at 0.9 Å may be a magnet, as its test with spin gave no usable energy. The state at 0.9 Å has one of the film's atoms 1.2 Å off its site, so its energy includes that rearrangement.", "rev-vdW-DF2": -2.62, "RPBE": -2.54, "BEEF-vdW": -2.65, "r²SCAN+rVV10": -3.26}, {"member": "Nb", "note": "The clean slab may be a magnet, as its test with spin gave no usable energy.", "rev-vdW-DF2": -1.42, "RPBE": -1.37, "BEEF-vdW": -1.46, "r²SCAN+rVV10": -1.93}, {"member": "Mo", "note": "The clean slab may be a magnet, as its test with spin gave no usable energy.", "rev-vdW-DF2": -0.59, "RPBE": -0.57, "BEEF-vdW": -0.65, "r²SCAN+rVV10": -0.92}, {"member": "Ru", "note": "The clean slab may be a magnet, as its test with spin gave no usable energy.", "rev-vdW-DF2": -0.3, "BEEF-vdW": -0.37, "r²SCAN+rVV10": -0.45}, {"member": "Rh", "note": "The clean slab may be a magnet, as its test with spin gave no usable energy.", "rev-vdW-DF2": -0.69, "BEEF-vdW": -0.77, "r²SCAN+rVV10": -0.82}, {"member": "Pd", "note": "The clean slab may be a magnet, as its test with spin gave no usable energy.", "rev-vdW-DF2": -1.3, "RPBE": -1.32, "BEEF-vdW": -1.4, "r²SCAN+rVV10": -1.47}, {"member": "Ag", "note": "The clean slab may be a magnet, as its test with spin gave no usable energy.", "rev-vdW-DF2": -2.18, "RPBE": -2.23, "BEEF-vdW": -2.34, "r²SCAN+rVV10": -2.4}, {"member": "In", "note": "At 0.1 Å the guest lies 1.4 Å off the site, beside or over the vacancy, rather than in it. The clean slab may be a magnet, as its test with spin gave no usable energy. The state at 3.0 Å isn't the lowest that was found. A structure with one of the film's atoms moved by over 1.5 Å lies 1.29 eV lower, in rev-vdW-DF2 on the structures' mesh, and such structures weren't sought for themselves.", "rev-vdW-DF2": -3.91, "RPBE": -3.81, "BEEF-vdW": -3.98, "r²SCAN+rVV10": -4.07}, {"member": "Sn", "note": "At 0.1 Å the guest lies 1.2 Å off the site, beside or over the vacancy, rather than in it. The clean slab may be a magnet, as its test with spin gave no usable energy. The state at 0.1 Å isn't the lowest that was found. A structure with the guest over 2.4 Å from the site lies 0.07 eV lower, in rev-vdW-DF2 on the structures' mesh, and such structures weren't sought for themselves. The state at 3.0 Å isn't the lowest that was found. A structure with one of the film's atoms moved by over 1.5 Å lies 1.97 eV lower, in rev-vdW-DF2 on the structures' mesh, and such structures weren't sought for themselves.", "rev-vdW-DF2": -4.52, "RPBE": -4.34, "BEEF-vdW": -4.5, "r²SCAN+rVV10": -4.77}, {"member": "Sb", "note": "At 0.1 Å the guest lies 1.1 Å off the site, beside or over the vacancy, rather than in it. The clean slab may be a magnet, as its test with spin gave no usable energy. The state at 0.1 Å isn't the lowest that was found. A structure with the guest over 2.4 Å from the site lies 0.41 eV lower, in rev-vdW-DF2 on the structures' mesh, and such structures weren't sought for themselves. The state at 3.0 Å may be a magnet, as its test with spin gave no usable energy. The state at 3.0 Å isn't the lowest that was found. A structure with one of the film's atoms moved by over 1.5 Å lies 2.82 eV lower, in rev-vdW-DF2 on the structures' mesh, and such structures weren't sought for themselves. The state at 4.3 Å isn't the lowest that was found. A structure with one of the film's atoms moved by over 1.5 Å lies 2.07 eV lower, in rev-vdW-DF2 on the structures' mesh, and such structures weren't sought for themselves.", "rev-vdW-DF2": -5.13, "RPBE": -5.04, "BEEF-vdW": -5.2, "r²SCAN+rVV10": -5.68}, {"member": "Hf", "note": "The clean slab may be a magnet, as its test with spin gave no usable energy.", "rev-vdW-DF2": -1.89, "RPBE": -1.84, "BEEF-vdW": -1.92, "r²SCAN+rVV10": -2.34}, {"member": "Ta", "note": "The clean slab may be a magnet, as its test with spin gave no usable energy.", "rev-vdW-DF2": -0.98, "RPBE": -0.94, "BEEF-vdW": -0.99, "r²SCAN+rVV10": -1.41}, {"member": "W", "note": "The clean slab may be a magnet, as its test with spin gave no usable energy.", "rev-vdW-DF2": -0.29, "BEEF-vdW": -0.3, "r²SCAN+rVV10": -0.56}, {"member": "Ir", "note": "The clean slab may be a magnet, as its test with spin gave no usable energy.", "rev-vdW-DF2": -0.59, "RPBE": -0.6, "BEEF-vdW": -0.65, "r²SCAN+rVV10": -0.74}, {"member": "Pt", "note": "The clean slab may be a magnet, as its test with spin gave no usable energy.", "rev-vdW-DF2": -1.3, "RPBE": -1.31, "BEEF-vdW": -1.37, "r²SCAN+rVV10": -1.48}]}]}